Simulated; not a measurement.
{"formula": "FeAl2O4", "space_group": "Fd-3m", "property": "relaxed structure and ground state", "method": {"name": "B3LYP", "program": "dft", "in_general": "The crystal is relaxed with density functional theory in a plane-wave PAW code, using B3LYP, a hybrid functional that was fitted to molecules, with a fifth of exact exchange, with spin. DFT starts from a learned potential's guess (PET-MAD or PET-OMat) where that lies near the starting structure, and from the starting structure too where the guess goes far. A few collinear magnetic orders are tried wherever a moment survives, and the relaxation keeps the starting symmetry unless such an order lowers it. All this is at 0 K, for perfectly ordered crystals, without zero-point energy, spin–orbit coupling, a Hubbard U or long-range dispersion forces. Here r²SCAN relaxes each crystal first and searches its magnetic orders. B3LYP then relaxes it again on a coarser k-mesh, and its energy is corrected to the usual mesh by the change that r²SCAN shows between the two. In HSE06, where we tested it, that leaves an error of about 2 meV per atom in an insulator, and up to 20 in a metal. Where both functionals give a crystal no moments and a gap of over 0.15 eV, and r²SCAN shows that the coarser mesh displaces its structure, that is corrected in the same way."}, "values": {"volume_Å3_per_atom": 9.82, "density_g_per_cm3": 4.2, "formation_energy_eV_per_atom": -2.898, "band_gap_eV": 3.53, "least_direct_gap_eV": 3.54, "magnetic_order": "antiferromagnetic", "net_spin_moment_μB_per_formula_unit": 0.0, "largest_atomic_spin_moment_μB": 3.3}, "structure": {"origin_choice": 2, "cell": {"a": 8.192}, "sites": [["Fe", "8a", 0.125, 0.125, 0.125], ["Al", "16d", 0.5, 0.5, 0.5], ["O", "32e", 0.2655, 0.2655, 0.2655]], "relaxed_in": "B3LYP", "starting_structure": "a calculated one from the Materials Project", "before_relaxation": {"space_group": "Fd-3m", "origin_choice": 2, "cell": {"a": 8.127}, "sites": [["Fe", "8a", 0.125, 0.125, 0.125], ["Al", "16d", 0.5, 0.5, 0.5], ["O", "32e", 0.2652, 0.2652, 0.2652]]}}, "notes_on_the_results": {"notes": ["Relaxed FeAl₂O₄: space group Fd-3m, 14 atoms in the primitive cell, 9.82 Å³ per atom, 4.20 g/cm³", "Neighbours: Fe has 4 O at 1.99 Å [FeO₄ tetrahedron]. Al has 6 O at 1.93 Å [AlO₆ octahedron, angles 82 to 98°]. O has 3 Al at 1.93 Å and 1 Fe at 1.99 Å. The shortest Al–Al distance is 2.90 Å, Fe–Al 3.40 Å and Fe–Fe 3.55 Å.", "Formation energy: −2.898 eV per atom, from ferromagnetic bcc Fe (space group Im-3m), fcc Al (space group Fm-3m) and O₂ molecules.", "Magnetism: antiferromagnetic, with no net moment. Spins are opposed in all of the Fe–Fe pairs at 3.55 Å. The spins form alternating (100) layers, 2.0 Å apart. The moments within atomic spheres, whose radii are about 0.4 of each atom's shortest bond and so grow with it, are Fe ±3.30, O ±0.05 μB. r²SCAN searched the magnetic orders from 20 collinear starts, and its best with opposed spins was then relaxed in B3LYP, as were parallel spins. In B3LYP it lies 18.6 meV per Fe below them. In r²SCAN itself, the best order with opposed spins lies 25 meV per Fe below parallel spins.", "This order strains the crystal by up to 1.5% and shifts atoms by up to 0.02 Å, which is averaged out in the structure above.", "r²SCAN had relaxed the crystal to 9.61 Å³ per atom.", "Band gap (B3LYP): 3.53 eV, indirect, from X to Γ. The least direct gap is 3.54 eV, at X. On this structure r²SCAN's gap is 0.77 eV, and its least direct gap is 0.79 eV."]}, "run_times": {"this_calculation": ["r²SCAN single point, 29 runs: from 3 s (14 atoms, 5×5×5 k-mesh, light settings) to 81 s (14 atoms, 7×7×7 k-mesh, spin-polarised) on 4 vCPUs, summing to 9.2 min.", "r²SCAN single point, 6 runs (spin-polarised): from 5 s (28 atoms, 64 k-points, light settings) to 1.7 min (28 atoms, 350 k-points) on 16 vCPUs, summing to 2.6 min.", "r²SCAN relaxation, 5 runs (spin-polarised): from 25 s (14 atoms, 7×7×7 k-mesh, 5 steps) to 90 s (14 atoms, 5×5×5 k-mesh, 10 steps) on 16 vCPUs, summing to 4.8 min.", "B3LYP single point, 5 runs (14 atoms, spin-polarised): from 23 s to 79 s (both of those: 4×4×4 k-mesh) on 16 vCPUs, summing to 3.6 min.", "PBEsol+U single point, 4 runs (14 atoms, 16 k-points, spin-polarised): 5 to 10 s each on 4 vCPUs, summing to 29 s.", "PBEsol+U search for the lowest filling of the orbitals, 2 runs (14 atoms, 16 k-points, spin-polarised, light settings): 9 to 15 s each on 4 vCPUs (Intel Xeon).", "B3LYP relaxation, 2 runs (14 atoms, 4×4×4 k-mesh, spin-polarised, 4 steps): 89 s to 5.9 min each on 16 vCPUs (AMD EPYC).", "r²SCAN single point with band energies, 3 runs (14 atoms, 9×9×9 k-mesh, spin-polarised): from 16 s (bands at 6 k-points) to 39 s (bands at 91 k-points) on 16 vCPUs, summing to 89 s.", "B3LYP single point with band energies (14 atoms, 75 k-points, bands at 1 k-point, spin-polarised): 1.7 min on 16 vCPUs (Intel Xeon).", "Together these used 6.4 vCPU-hours."]}}